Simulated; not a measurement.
{"formula": "Y4GeP3", "space_group": "Pm-3m", "property": "relaxed structure and formation energy", "method": {"name": "r²SCAN", "program": "dft", "known_error": "On compounds other than oxides and halides in our tests, it missed measured formation enthalpies by 0.06 eV per atom and volumes by 1.6% on average. Its competing phases and elements may have used any of our builds. Put on one zero, their energies agreed within 0.13 meV per atom in nine of ten, but about one magnetic run in fifty ended in another state."}, "notes": ["A learned potential took the relaxation's first steps, and DFT finished it. No distortion of lower symmetry was looked for, except any that an order of spins or orbitals brings, so the crystal may be unstable against one.", "The hull is built from a list of measured and predicted phases of these elements, in the same method. Most of those were relaxed by a learned potential and then loosely by DFT, which in a few left the potential's cell as it was.", "In our tests the cohesive energies of 22 transition metals missed by 0.4 eV per atom on average, and a compound carries its elements' errors in proportion.", "The states at the Fermi level are averaged over about 0.1 eV.", "A label such as Y1 counts that element's sites, in the structure's order.", "Our list of phases has no other structure of this formula, so none was compared."], "structure": {"cell": {"a": 5.728}, "sites": [["Y", "1a", 0, 0, 0], ["Y", "3c", 0, 0.5, 0.5], ["Ge", "1b", 0.5, 0.5, 0.5], ["P", "3d", 0.5, 0, 0]], "relaxed_in": "r²SCAN", "before_relaxation": {"source": "a calculated one from the Alexandria database", "space_group": "Pm-3m", "cell": {"a": 5.726}, "sites": [["Y", "1a", 0, 0, 0], ["Y", "3c", 0, 0.5, 0.5], ["Ge", "1b", 0.5, 0.5, 0.5], ["P", "3d", 0.5, 0, 0]]}}, "values": {"formation_energy_eV_per_atom": -1.571, "energy_above_hull_meV_per_atom": 77, "cohesive_energy_eV_per_atom": 5.39, "band_gap_eV": 0.0, "states_at_fermi_level_per_eV_per_atom": 0.27, "unenhanced_sommerfeld_coefficient_mJ_per_K2_per_mol_of_atoms": 0.65, "density_g_per_cm3": 4.61, "volume_Å3_per_atom": 23.49, "magnetic_order": "none", "dimensions_of_bonding": 3, "is_polar": false, "nearest_neighbours_Å": {"Y–Ge": 2.86, "Y–P": 2.86}, "neighbours": {"Y1": "6 P at 2.86 Å [YP₆ octahedron]", "Y2": "2 Ge at 2.86 Å and 4 P at 2.86 Å", "Ge": "6 Y at 2.86 Å [octahedron]", "P": "6 Y at 2.86 Å"}, "lowest_mixture_of_other_formulas": [{"formula": "YP", "space_group": "Fm-3m", "share_of_atoms": 0.75, "formation_energy_eV_per_atom": -1.872, "structure_is_from": "the Materials Project"}, {"formula": "YGe", "space_group": "Cmcm", "share_of_atoms": 0.25, "formation_energy_eV_per_atom": -0.977, "structure_is_from": "the Materials Project"}], "energy_above_that_mixture_meV_per_atom": 77}, "notes_on_the_results": {"notes": ["Through its 6 P, Y1 shares edges with 12 Y, and corners with 6 Y (Y–P–Y 180°). Through its 4 P, Y2 shares edges with 4 Y, and corners with 12 Y (Y–P–Y 90 to 180°). That count leaves out Ge.", "The formation energy is relative to hcp Y (ferromagnetic in r²SCAN, unlike the real metal; the moments lower that metal by about 40 meV per Y atom), diamond Ge and black P (measured enthalpies usually start from red P or else from white P, which lies higher).", "No lower state came from starting with parallel or opposed spins."]}, "run_times": {"relaxation_and_ground_state": ["The learned potential PET-MAD, first guess at the structure, which DFT may not use (8 atoms): 20 s on 4 vCPUs (AMD EPYC).", "r²SCAN single point, 7 runs: from 9 s (8 atoms, 54 k-points, spin-polarised) to 19 s (16 atoms, 128 k-points, spin-polarised, light settings) on 4 vCPUs (Intel Xeon), summing to 1.7 min.", "r²SCAN single point (16 atoms, 128 k-points, spin-polarised, light settings): 16 s on 16 vCPUs (Intel Xeon).", "r²SCAN relaxation (8 atoms, 256 k-points, 4 steps): 13 s on 4 vCPUs (Intel Xeon).", "r²SCAN single point with band energies (8 atoms, 256 k-points, bands at 55 k-points): 14 s on 4 vCPUs (Intel Xeon).", "Together these used 14 vCPU-minutes."]}}